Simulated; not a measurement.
{"formula": "SrY2O4", "space_group": "Cmcm", "property": "point defect", "of": {"defect": "F on O's site", "site": ["O", "4c", 0, 0.4545, 0.25]}, "method": {"name": "HSE06 supercell at one k-point, with the atoms held where r²SCAN left them after a search in PBEsol, and corrected for its size", "program": "VASP 6.6.1, with our DFT code for the band gap and the permittivities, and pydefect 0.10.1 for the correction"}, "notes": ["Charges from +1 to −1 were calculated, in a supercell of 70 atoms whose images lie 10.1 Å apart. There, at one mean-value k-point, away from Γ, VASP relaxed twelve defect structures with PBEsol, and then, with r²SCAN, the best at each charge that the defect held. A relaxation stops, often at its first step in the second functional, once it is predicted to gain under 4 meV more in the first or 8 meV in the second, and that gain is counted. One that runs out of steps may have up to 50 meV left. The size correction (after Kumagai and Oba) uses a static permittivity of 16.2 to 19.2 by axis. Of three sites it is on the one that is lowest at a charge of +1, by 0.30 and 0.68 eV in PBEsol. Its other charges were started only there, and on another site its levels may differ.", "Only the nearest neighbours are listed, so longer bonds may be left out.", "The remaining notes are on the crystal's structure and ground state.", "The gap in r²SCAN is typically 20 to 30% too narrow, by our tests."], "caution": "Some of these results are doubtful; see the notes after them.", "values": {"host_band_gap_eV": 4.7, "stable_charges": [1, 0], "transition_levels": [{"charges": "+1/0", "above_valence_band_eV": 4.67, "below_conduction_band_eV": 0.03, "kind": "shallow donor"}]}, "structure": {"cell": {"a": 3.363, "b": 11.15, "c": 11.096}, "sites": [["Sr", "4c", 0, 0.1128, 0.25], ["Y", "8f", 0, 0.3669, 0.0727], ["O", "4a", 0, 0, 0], ["O", "4c", 0, 0.4545, 0.25], ["O", "8f", 0, 0.2645, 0.6087]], "relaxed_in": "r²SCAN", "starting_structure": "a calculated one from the Alexandria database"}, "ground_state": {"method": "r²SCAN", "program": "our DFT code", "energy_above_hull_meV_per_atom": 32, "magnetic_order": "none"}, "notes_on_the_results": {"notes": ["VASP then ran HSE06 on two of the defect's structures and on the perfect cell, with the atoms held. Those are the states that were stable in r²SCAN or might become so, and the hybrid hasn't tested any other charge. The valence-band top is the perfect cell's highest level, moved by r²SCAN's step from its k-point to the true top, and the gap of 4.7 eV is HSE06's by our DFT code.", "As the Fermi level rises through the gap, the defect's charge goes from +1 to 0. (+1/0) is shallow: no deeper state of its electron was found, and a hydrogen-like model with a calculated band mass of 0.72 free-electron masses binds it by roughly 0.03 eV. No negative state was found to be stable in the gap.", "Counting from the valence-band top, the study from r²SCAN's energies, in the same gap, has (+1/0) shallow, about 0.03 eV from the conduction-band bottom by a hydrogen-like model.", "At a charge of +1, it has 2 Y at 2.35 Å and 2 Sr at 2.52 Å, where O had 2 Y at 2.20 Å and 2 Sr at 2.44 Å.", "In HSE06 some of the charge is in a band at a charge of 0, so that state is left out.", "At a charge of −1 the extra electrons spread widely from each of the search's usual starting structures that settled in PBEsol, whose conduction band lies too low. So four distorted starting structures were relaxed again at a k-point where that band lies 0.72 eV higher. None gave a settled structure with those electrons localised in the gap. A DX centre isn't ruled out.", "These further numbers aren't settled. A state at a charge of 0 isn't counted, since some of the charge is in a band. If it is counted, then by HSE06's own states, at +1 and 0, (+1/0) lies 0.12 eV inside the conduction band. The energy of so spread an electron depends on the cell. At its one k-point, the perfect crystal's lowest empty level lies 0.36 eV above the conduction-band bottom, and the electron gains up to 0.13 eV by exchange with itself.", "A shallow level's depth isn't the hybrid's own, since the model takes its mass and permittivity from the study in r²SCAN. HSE06 often makes so wide a gap too narrow, by a few tenths of an eV or, in the widest, by over 2 eV, so levels may lie further from one edge or both than is given, and one just inside the true gap may be missed.", "The remaining notes are on the crystal's structure and ground state.", "The crystal lies 32 meV per atom above another structure of this formula, a measured one (COD 2002282) in space group Pnma."], "on_the_method": {"known_error": "Twenty donors' levels were 0.13 eV from measured ones on average, but the eight deeper than 0.1 eV were 0.3 off and the worst 1.2."}}, "run_times": {"this_property": ["Our DFT code, r²SCAN single point (14 atoms, 48 k-points): 9 s on 4 vCPUs (AMD EPYC).", "Our DFT code, HSE06 single point with band energies (14 atoms, 24 k-points, bands at 1 k-point): 30 s on 16 vCPUs (AMD EPYC).", "Our DFT code, r²SCAN single point with band energies (14 atoms, 96 k-points, bands at 4 k-points): 13 s on 4 vCPUs (AMD EPYC).", "Our DFT code, r²SCAN DFPT Γ-point phonons, permittivity and Born charges with their ground state (14 atoms, 48 k-points, further k-points of its own for the field's response): 28 s on 16 vCPUs (AMD EPYC).", "pydefect, finite-size charge corrections, 15 runs: 2 to 3 s each on 4 vCPUs, summing to 38 s.", "Its runs, timed or not, include those on the perfect crystal, and the semilocal search for the defect's structures."]}}